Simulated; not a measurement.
{"formula": "Cu2HgSiTe2Se2", "space_group": "C2", "property": "point defect", "of": {"defect": "Hg vacancy"}, "method": {"name": "r²SCAN+rVV10 supercell at one k-point, searched from several starting structures in PBEsol, corrected for its size, and set against HSE06's band edges", "program": "VASP 6.6.1, with our DFT code for the band edges and the permittivity, and pydefect 0.10.1 for the correction"}, "notes": ["At a charge of 0 or above, the vacancy's holes can bond the anions around it in many ways. So further starting structures brought those anions together, or moved one towards the empty site. The most promising new structures, if any, were also relaxed in r²SCAN+rVV10, and count where it finds them clearly lower. A still lower one isn't ruled out.", "The remaining notes are on the crystal's structure and ground state.", "r²SCAN+rVV10 puts Cu's and Ag's filled d levels too high, so such a compound's gap is typically 0.6 to 1.1 eV too narrow, and can close."], "caution": "Some of these results are doubtful; see the notes after them.", "structure": {"cell": {"a": 12.661, "b": 5.932, "c": 5.909, "beta": 116.7}, "sites": [["Cu", "4c", 0.2499, 0, 0.2774], ["Hg", "2a", 0, 0.507, 0], ["Si", "2b", 0, 0.0332, 0.5], ["Te", "4c", 0.1391, 0.7859, 0.8607], ["Se", "4c", 0.1297, 0.2366, 0.4011]], "relaxed_in": "r²SCAN+rVV10", "starting_structure": "a calculated one from the Open Quantum Materials Database"}, "values": {"host_band_gap_eV": 0.84, "stable_charges": [0, -1, -2], "further_charges_may_be_stable": true, "transition_levels": [{"charges": "0/-1", "above_valence_band_eV": null, "below_conduction_band_eV": null}, {"charges": "-1/-2", "above_valence_band_eV": 0.12, "below_conduction_band_eV": 0.71}], "formation_energy_with_fermi_level_at_valence_band_top_eV": {"0": null, "-1": 1.34, "-2": 1.47}, "formation_energy_with_fermi_level_in_mid_gap_eV": 0.63, "growth_for_these_energies": {"favours_the_defect": "most", "chemical_potentials_from_elements_at_0_K_eV": {"Hg": -0.18}, "in_equilibrium_with": ["the phases into which the crystal would decompose, in its place", "solid Cu₄Si from our own calculations", "solid Cu₇Te₄ from OQMD", "solid HgTe from the Materials Project", "solid SiSe₂ (structure by analogy)", "solid Cu₅Si₂Se₇ (structure by analogy)"]}, "unpaired_electrons": {"-1": 1, "-2": 0}}, "ground_state": {"method": "r²SCAN+rVV10", "program": "our DFT code", "energy_above_hull_meV_per_atom": 31, "magnetic_order": "none"}, "notes_on_the_results": {"notes": ["Charges from +2 to −2 were calculated, in a supercell of 48 atoms whose images lie 11.0 Å apart. There, at one mean-value k-point, away from Γ, VASP relaxed 18 defect structures with PBEsol, and then, with r²SCAN+rVV10, the best at each charge that the defect held. A relaxation stops, often at its first step in the second functional, once it is predicted to gain under 4 meV more in the first or 8 meV in the second, and that gain is counted. One that runs out of steps may have up to 50 meV left. The size correction (after Kumagai and Oba) uses a static permittivity of 12.4 to 15.8 by axis, from our DFT code's perturbation theory with r²SCAN. That functional gives this crystal a direct gap of only 0.25 eV, so the permittivity is a rough one, from a coarse k-mesh that avoids the points of high symmetry.", "Aligned by the mean electrostatic potential, HSE06's valence-band top lies 0.46 eV below r²SCAN+rVV10's, and its conduction-band bottom 0.15 eV above r²SCAN+rVV10's, whose gap is 0.23 eV with the supercell's settings. These values leave out spin–orbit coupling, which narrows the ground state's gap by 0.06 eV. Unless it is said below, a deep level stays put while those edges move, so its depth changes by that edge's shift.", "The level (0/−1) isn't given: a further hole may well be held like the one before it, but this method can't show how deeply. It isn't known whether the defect can turn positive. At a charge of −1 the hole has a wide orbital made of the band's own states, so that hole's energy is counted from the valence-band top, and moves with it from r²SCAN to HSE06.", "At a charge of −2, its 2 nearest Se (at first 2.72 Å away) move about 0.2 Å inwards, and its 2 nearest Te (at first 2.80 Å away) move about 0.3 Å inwards. At a charge of −1, with one unpaired electron and 45% of the atoms' spin on two Te and four Cu, its 2 nearest Se (at first 2.72 Å away) move about 0.2 Å inwards, and its 2 nearest Te (at first 2.80 Å away) move about 0.35 Å inwards.", "These energies put the crystal 31 meV per atom above its competing phases of other formulas, so it is taken as level with them, which narrows the chemical potentials' range or fixes them.", "These further numbers aren't settled. By r²SCAN+rVV10's own states, at 0, −1 and −2, (0/−1) lies 0.12 eV inside the valence band. A carrier in a wide orbital is counted from its band edge there, and moves with it from r²SCAN to HSE06. The energy of so spread a hole depends on the cell. At its one k-point, the perfect crystal's highest filled level lies 0.31 eV below the valence-band top.", "These numbers aren't settled, and are only for information. With the Fermi level at the valence-band top, the formation energy came out at 1.32 eV or less at a charge of 0. A bound isn't a run's energy, but that of the next charge with a weakly bound carrier added.", "With the Fermi level less than 0.10 eV below the conduction-band bottom its energy is below zero, so it would form until it had pushed the Fermi level back."], "on_the_method": {"known_error": "This sort of defect wasn't checked systematically, but donors' levels deeper than 0.1 eV were 0.4 eV from measured ones on average, and anion vacancies' 0.6 eV; formation energies were 0.5 eV off for Schottky and Frenkel pairs, nearly all in halides, and a like calculation of neutral oxygen vacancies was 0.8 eV off."}}, "run_times": {"this_property": ["Our DFT code, r²SCAN single point, 2 runs (8 atoms): 9 s (48 k-points) and 23 s (200 k-points) on 4 vCPUs (AMD EPYC).", "Our DFT code, r²SCAN single point with band energies (8 atoms, 135 k-points, bands at 172 k-points): 20 s on 16 vCPUs (AMD EPYC).", "Our DFT code, r²SCAN single point with band energies (8 atoms, 135 k-points, bands at 5 k-points): 14 s on 4 vCPUs (AMD EPYC).", "Our DFT code, HSE06 single point with band energies, 2 runs (8 atoms, 75 k-points): 95 s (bands at 1 k-point) and 2.4 min (bands at 5 k-points) on 16 vCPUs (AMD EPYC).", "Our DFT code, HSE06 single point (8 atoms, 75 k-points): 59 s on 16 vCPUs (AMD EPYC).", "Our DFT code, r²SCAN single point with band energies (8 atoms, 5×5×5 k-mesh, bands at 4 k-points): 13 s on 4 vCPUs (AMD EPYC 9R45).", "Our DFT code, r²SCAN DFPT permittivity and Born charges with their ground state (8 atoms, 50 k-points): 7.2 min on 4 vCPUs (AMD EPYC 9R45).", "Our DFT code, r²SCAN DFPT Γ-point phonons with their ground state (8 atoms, 50 k-points): 57 min on 4 vCPUs (Intel Xeon 6975P-C).", "pydefect, finite-size charge corrections, 12 runs: 2 s each on 4 vCPUs (AMD EPYC), summing to 24 s.", "Its runs, timed or not, include those on the perfect crystal, and any on an element, but not those behind its hull of competing phases."]}}